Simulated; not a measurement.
{"formula": "U2VS6", "space_group": "P2_1/c", "property": "Bader charges", "method": {"name": "r²SCAN, with Bader's analysis of the density", "program": "our DFT code", "known_error": "In our tests on over 100 crystals, our DFT code's and VASP's mean charges of an element differed by 0.01 e in the median, and by about 0.3 e at most, in perchlorates, where our DFT code's match a calculation with all the electrons."}, "notes": ["Sites are numbered by element in the order of the structure's list, and are given only where an element's atoms differ by 0.05 e or more.", "A Bader charge is not an oxidation state: in a salt it's usually smaller, and in an alloy it also counts how the atoms share the space.", "Our own script averages the atoms' charges, and gives any maximum of the density on a bond between two like atoms of a non-metal or metalloid to those atoms.", "Electrons between the atoms, as in an electride, count as an atom's unless the density has a maximum there.", "The values leave out spin–orbit coupling.", "The remaining notes are on the crystal's structure and ground state.", "A partly filled 5f shell has several states in r²SCAN, and a calculation can end in one that is up to 0.1 eV per atom above the lowest, with another gap and another ranking of the magnetic orders.", "The ground state's moments on uranium are the spins alone, without the orbital moments that spin–orbit coupling brings. The real moments on uranium, and their order, may be quite different, or they may vanish.", "r²SCAN puts the filled 5f levels of uranium too high and the empty ones too low, which can close a gap, and then makes its magnetic order unreliable.", "Without a U, r²SCAN can turn an insulating sulfide or selenide with moments into a metal, as r²SCAN did GaV₄S₈ in our tests, though most such metals had no gap in HSE06 either.", "r²SCAN can give a metal moments that are too large, or that the real one lacks, and can choose the wrong order."], "structure": {"cell": {"a": 6.067, "b": 6.977, "c": 10.497, "beta": 123.98}, "sites": [["U", "4e", 0.306, 0.1197, 0.7565], ["V", "2a", 0, 0, 0], ["S", "4e", 0.1178, 0.0359, 0.2548], ["S", "4e", 0.2124, 0.6931, 0.0608], ["S", "4e", 0.3906, 0.1743, 0.0594]], "relaxed_in": "r²SCAN", "starting_structure": "a calculated one from the Alexandria database"}, "values": {"mean_charges_e": {"U": 2.15, "V": 1.55, "S": -0.98}, "charges_of_unlike_sites_e": {"S1": -0.94, "S2": -0.99, "S3": -1.0}, "mean_basin_volumes_Å3": {"U": 18.3, "V": 9.0, "S": 23.1}}, "ground_state": {"method": "r²SCAN", "program": "our DFT code", "energy_above_hull_meV_per_atom": 48, "magnetic_order": "ferromagnetic"}, "notes_on_the_results": {"notes": ["The remaining notes are on the crystal's structure and ground state.", "Spin–orbit coupling takes the ground state's density of states at the Fermi level from 0.48 to 0.61 per eV per atom."]}, "run_times": {"this_property": ["Our DFT code, r²SCAN single point with Bader charges (18 atoms, 240 k-points, spin-polarised): 6.5 min on 16 vCPUs (Intel Xeon)."]}}